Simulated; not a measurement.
{"formula": "Cu2GeTeSe2", "space_group": "Imm2", "property": "orbital make-up of the electronic states", "method": {"name": "r²SCAN, with Löwdin's projections of the states", "program": "our DFT code", "known_error": "In our tests on 61 crystals, our DFT code and VASP agreed within 0.05 eV on a centre and 1 point on a share nine times in ten, but another choice of orbitals often changes a share by 10 to 60% of itself, and typically moves a centre by 0.1 eV, or by 0.3 for an early metal's d and 0.7 for a metal's p."}, "notes": ["Our DFT code projects the states on free atoms' orbitals, made orthogonal by Löwdin's method, and our own script averages over energy, so counts and shares are approximate.", "A shell's centre is the mean energy of the middle 80% of its filled states, over all its element's atoms, and its marks are the means around their 10% and 90% points. Its count includes its share of the bonds, so a formally empty shell has one too.", "Energies are from the Fermi level, and states are counted down to −12 eV, or −17 for Ge 4s, Ge 4p, Te 5s, Te 5p and Se 4p. A shell may have gaps between its marks, so its centre is a mean and needn't be a level. Weight in a distant band can pull a mark far out, and the centre too.", "Densities of states are of both spins, and are converged to about 5%, except beside narrow peaks and in dips. Those at the Fermi level are averaged over about 0.1 eV, so beside a steep edge they take in its tail.", "The rest of the states lies in shells that aren't named, such as most elements' outer s, or in no orbital, as between the atoms. Most metals' empty p shells aren't projected on, so their neighbours' counts and shares take in part of that weight.", "These states are calculated without spin–orbit coupling, which would split Se 4p and Te 5p.", "The remaining notes are on the crystal's structure and ground state.", "r²SCAN puts Cu's and Ag's filled d levels too high, so such a compound's gap is typically 0.6 to 1.1 eV too narrow, and can close."], "structure": {"cell": {"a": 4.068, "b": 11.94, "c": 5.729}, "sites": [["Cu", "4d", 0, 0.3241, 0], ["Ge", "2a", 0, 0, 0.0609], ["Te", "2b", 0, 0.5, 0.2599], ["Se", "4d", 0, 0.1717, 0.2751]], "relaxed_in": "r²SCAN", "starting_structure": "a calculated one from the Open Quantum Materials Database"}, "values": {"filled_shells": {"Cu 3d": {"electrons_per_atom": 9.8, "centre_eV": -2.41, "lower_mark_eV": -4.0, "upper_mark_eV": -1.3}, "Ge 4s": {"electrons_per_atom": 1.4, "centre_eV": -10.02, "lower_mark_eV": -14.7, "upper_mark_eV": -5.3}, "Ge 4p": {"electrons_per_atom": 2.3, "centre_eV": null, "lower_mark_eV": null, "upper_mark_eV": -2.1}, "Te 5s": {"electrons_per_atom": 1.8, "centre_eV": -12.27, "lower_mark_eV": -13.2, "upper_mark_eV": -6.8}, "Te 5p": {"electrons_per_atom": 4.3, "centre_eV": -3.91, "lower_mark_eV": -6.8, "upper_mark_eV": -1.2}, "Se 4p": {"electrons_per_atom": 4.7, "centre_eV": -4.03, "lower_mark_eV": -6.3, "upper_mark_eV": -1.1}}, "states_at_the_fermi_level_per_eV_per_atom": 0.026, "mean_states_per_eV_per_atom_in_ranges_from_the_fermi_level": {"−1.5 to 0 eV": 0.57, "−0.3 to 0 eV": 0.087, "0 to 0.3 eV": 0.026, "0 to 1.5 eV": 0.22}, "shares_at_the_fermi_level_percent": {"Se 4p": 40, "Cu 3d": 33, "Te 5p": 14, "Ge 4s": 5, "Ge 4p": 3, "Te 5s": 1, "the rest": 4}, "states_at_the_fermi_level_per_eV_per_atom_of_its_element": {"Cu 3d": 0.026, "Ge 4s": 0.009, "Ge 4p": 0.005, "Te 5s": 0.002, "Te 5p": 0.021, "Se 4p": 0.031}}, "ground_state": {"method": "r²SCAN", "program": "our DFT code", "energy_above_hull_meV_per_atom": 11, "magnetic_order": "none"}, "notes_on_the_results": {"notes": ["Part of Ge 4p lies far down, among the s bands, which pull its lower mark down to −13.5 eV, and can pull its centre too, which comes out at −5.73 eV, so neither is given as a value.", "Within 1.5 eV of the Fermi level the density of states, per eV and atom and averaged over about 0.1 eV, is highest (1.04) at the lower end of that range. Unaveraged, it is under 0.002, as in a gap or a very light band, from about +1.24 to +1.54 eV."]}, "run_times": {"this_property": ["Our DFT code, r²SCAN single point with density of states (6 atoms, 9×9×9 k-mesh, 17×17×17 k-mesh for the density of states): 45 s on 16 vCPUs (AMD EPYC)."]}}